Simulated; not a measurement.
{"title": "HF replacing OCH₃ on (*O)₃Si(OCH₃), with H₂O as the proton's relay, on α-cristobalite SiO₂(101) with 4.9 single silanols per nm²", "sort": "exchange of an end group", "process": "chemical etching, by neutral molecules or atoms in a vacuum, with no ions, light or solvent", "equation": "(*O)₃Si(OCH₃) + HF(g) + H₂O(g) → (*O)₃SiF + CH₃OH(g) + H₂O(g)", "notation": "A star marks an atom that is bound to the rest of the solid, a dot a dangling bond, and (g) one molecule or atom in the gas.", "surface": "α-cristobalite SiO₂(101) with 4.9 single silanols per nm². On the reacting Si atom, OCH₃ took the place of OH.", "molecules": ["HF, hydrogen fluoride", "H₂O, water"], "series": [{"series": "A molecule breaks one of a surface atom's bonds (the etchant: HF; the surface: α-cristobalite SiO₂(101) with 4.9 single silanols per nm²; the site: 1; the bond: to OCH₃; the atom's end groups: (OCH₃); the atom's bonds to the solid: 3)", "what_changes": "the proton's relay", "here": "H₂O"}, {"series": "A molecule breaks one of a surface atom's bonds (the etchant: HF; the proton's relay: H₂O; the surface: α-cristobalite SiO₂(101) with 4.9 single silanols per nm²; the site: 1; the atom's bonds to the solid: 3; the kind of bond: an end group's)", "what_changes": "the atom's end groups", "here": "(OCH₃), bond to OCH₃"}, {"series": "A molecule breaks one of a surface atom's bonds (the etchant: HF; the proton's relay: H₂O; the atom's end groups: (OCH₃); the atom's bonds to the solid: 3; the kind of bond: an end group's)", "what_changes": "the surface and its site", "here": "α-cristobalite SiO₂(101) with 4.9 single silanols per nm²; site 1; (*O)₃Si(OCH₃); bond to OCH₃"}], "method": {"slab": "The slab was cut from the bulk crystal, with two sheets of tetrahedra. Its lowest layers are held at the bulk's places, and their cut bonds are capped with H. Its top was annealed with the learned potential PET-MAD-S 1.6, and r²SCAN+rVV10 then chose among several forms. For this record DFT relaxed all but the 40 held atoms of the slab's 115 (Si₃₂CH₁₈O₆₄), in a periodic cell of 12.86 by 12.86 Å at 99° (1.63 nm²) that is 25 Å high. The cell's sides and the held atoms' places were set beforehand, with our DFT code, another plane-wave PAW code.", "dft": "Plane-wave PAW DFT in VASP 6.6.1, with a cutoff of 500 eV, the Γ point alone, Gaussian smearing of 0.01 eV and a dipole correction. Each gas is one molecule in a box, at the same cutoff. The PAW datasets are VASP's C_GW_new, F_GW_new, H_GW, O_GW_new and Si, whose projectors are applied in real space on slabs. Structures were converged on r²SCAN+rVV10's own forces, to 0.03 eV/Å unless a doubt says otherwise, by our optimiser, in which a learned potential only chooses the next point. Each energy is then a single point from a fresh start, with its total moment held at a whole number. Where a closed shell on a slab had orbitals that polarise easily, or a narrow gap, a start with opposed moments was tried too, and a triplet if that won, if the gap was narrow or, in r²SCAN+rVV10, if one atom had filled and empty levels close together. A molecule with a small gap was tried at other total moments. Other methods began from r²SCAN+rVV10's moments, and on a slab kept an open shell's total. The lowest state is given, and that search can miss a lower one. The values in HSE06-D3(BJ), rev-vdW-DF2 and RPBE are such single points on r²SCAN+rVV10's structures, and not those methods' own minima or saddles. RPBE has no dispersion term, so can put a state that dispersion binds, as it does a large adsorbed molecule, far too high. Short launches in RPBE start each run, seed its spins, and print the charges of r²SCAN+rVV10's orbitals, which they then hold still. Their energies and forces, of which VASP can warn, aren't used. HSE06's exact exchange is on VASP's coarser grid (PRECFOCK = Fast), which by an estimate puts about 1% of such cases off by 0.02 to 0.05 eV, or over 10% of a small value.", "search": "Paths were searched with the potential PET-MAD (PET-MAD-S 1.6, learned from r²SCAN without spin), with D3(BJ) added. From 1 choice of reacting atoms it relaxed 179 poses with the bonds half made, tried to climb from 26 of them to saddles, and drove the bonds from 16 other starts, and found 42 paths, repeats included. 8 of the lowest paths were then tried in DFT. The record gives one that runs downhill from the gas if there is one, and otherwise the lowest, preferring those without side reactions. Each saddle has a negative curvature in DFT, and was followed down on both sides. A lower path, or another reaction altogether, may exist. Any barrier between the gas and the path's start wasn't searched for in DFT. Beside those counts, a second search from 40 new starts, with another learned potential, offered DFT two further paths. The path that is given came from it. The lowest product was also sought by a second search, from new starts. Adsorbed forms were then sought again, by 236 relaxations on PET-MAD, this time also keeping those in which a proton passes to a base. DFT relaxed none of the new forms.", "clusters": "A value “on a cluster” is the slab's in HSE06-D3(BJ), plus the named method's less HSE06-D3(BJ)'s on CH9FO5Si, which is cut from each structure around the reacting atoms, with H on its 3 cut bonds. A gas is its own cluster. Those runs are PySCF's, all-electron and scalar-relativistic (X2C), with density fitting and no counterpoise correction. The functionals are in x2c-TZVPPall with added diffuse functions, and the VV10 and rVV10 terms are evaluated on densities that were converged without them. CCSD(T) is on restricted Hartree–Fock orbitals in x2c-TZVPPall, with a frozen core, and without the empty natural orbitals that MP2 and HSE06 hardly fill. MP2 adds those orbitals and the step to x2c-QZVPPall with diffuse functions, without extrapolating. Whatever the cluster leaves out, such as most of a molecule's binding by dispersion, stays the hybrid's. As a test of the cut, the change from r²SCAN+rVV10 to HSE06-D3(BJ) in the barrier differs by 0.02 eV between cluster and slab, or 1% of that value. In six steps of deposition, ωB97M-V's values on a cluster lay a mean 0.07 eV (6%) from its values on the whole slab in our DFT code, mostly binding more, and 0.19 eV (25%) for one adsorption.", "zero_point_terms": "They are harmonic, from the vibrations of 14 atoms at and around the reacting bonds, with all the others held. DFT's are from central differences of 0.03 Å, which soften the turning of an X–H, so that a free H₂'s or HF's reads up to about 200i cm⁻¹. "}, "known_errors": ["Where 17 saddles from the same search were set against experiments, mostly for small molecules on silicon and metals, r²SCAN+rVV10's energy from the gas was off by 0.38 eV on average (70% of their mean size), and too low in 16. Against seven measured activation energies of eliminations from silanes, halodisilanes and germanes in the gas, r²SCAN+rVV10 with zero-point terms was off by 0.18 eV on average (8%), and missed our mark on the changes between like reactions (0.28 eV off, or about 100% of their mean size). On those molecules ωB97M-V (7%) and CCSD(T) (5%) met our marks. The highest step of one atom's removal didn't predict the measured activation energies of eight whole etches of Si and SiO₂, and missed our mark. Three of those, all by halogens or their atoms, had a stage for which no path to a stable product was found, and the other five were off by 0.8 eV on average (about 80%). These checks, and any counts of repeated searches, are from calculations in our DFT code, another code. The quickest 26 of 28 steps that were searched afresh in both codes had the same sort of outcome, though in one a search found only a part of the path. Their r²SCAN+rVV10 barriers and other energies differed by a mean 0.018 eV (under 2%), and by at most 0.05 eV but for two reaction energies (0.13 and 0.28 eV), whose searches probably found different products. The other 2 weren't compared.", "In a random 44 steps with a whole barrier, a harder search from another seed moved that by a mean 0.04 eV (3%), and lowered no highest saddle by over 0.05 eV, but in two it found only a barrier 0.3 or 0.5 eV (5 or 48%) higher. Of eight with a partial or stray path, it lowered one by 1.05 eV (75% of those barriers' mean). Of 11 with no barrier, it gave a saddle in one. ", "Energies are electronic ones, extrapolated to no smearing, with no zero-point, thermal or entropy terms and no spin–orbit coupling. They hold for this slab and coverage, and the slab's size wasn't varied for this case.", "A lower adsorbed form may still lie nearby. "], "reacting_bonds": {"mechanism_searched": "The reacting Si atom gains F, and the O atom from which it parts gains H. The proton goes by way of H₂O, which takes it and gives up one of its own.", "site_and_mechanism": "by a relay", "bonds_to_form": ["Si81–F116", "O118–H117", "O111–H119"], "bonds_to_break": ["F116–H117", "O118–H119", "Si81–O111"]}, "outcome": "Two saddles were found on the path. The step's largest rise is from the adsorbed complex to the products apart.", "values": [{"quantity": "barrier", "definition": "The energy of saddle 1 less that of the adsorbed complex. It's the path's largest rise from a minimum to a later saddle. The path itself starts 0.09 eV above the latter, and no barrier between those two was calculated.", "eV": {"r²SCAN+rVV10": 1.15, "CCSD(T) on a cluster": 1.4, "HSE06-D3(BJ)": 1.37, "rev-vdW-DF2": 1.17, "RPBE": 1.63, "ωB97M-V on a cluster": 1.3}, "agreement": "The slab's 3 methods with dispersion span 0.22 eV, or 19% of r²SCAN+rVV10's value.", "zero_point_term_to_add_eV": {"r²SCAN+rVV10": 0.0}}, {"quantity": "saddle's energy from the gas", "definition": "The energy of saddle 1 less that of the reactants apart. It's negative where the saddle lies below the gas's level.", "eV": {"r²SCAN+rVV10": -0.27, "CCSD(T) on a cluster": 0.14, "HSE06-D3(BJ)": 0.0, "rev-vdW-DF2": -0.15, "RPBE": 0.77, "ωB97M-V on a cluster": -0.02}, "agreement": "The slab's 3 methods with dispersion span 0.27 eV, or 100% of r²SCAN+rVV10's value. RPBE, without dispersion, has the opposite sign to r²SCAN+rVV10. CCSD(T) on a cluster has the opposite sign to r²SCAN+rVV10.", "zero_point_term_to_add_eV": {"r²SCAN+rVV10": 0.19}}, {"quantity": "reverse barrier", "definition": "The energy of saddle 1 less that of the path's end. It's the largest such rise on the way back from the path's end.", "eV": {"r²SCAN+rVV10": 1.01, "CCSD(T) on a cluster": 1.29, "HSE06-D3(BJ)": 1.17, "rev-vdW-DF2": 0.96, "RPBE": 1.53, "ωB97M-V on a cluster": 1.15}, "agreement": "The slab's 3 methods with dispersion span 0.21 eV, or 21% of r²SCAN+rVV10's value.", "zero_point_term_to_add_eV": {"r²SCAN+rVV10": -0.04}}, {"quantity": "largest rise", "definition": "Each method's own largest rise from one state to a later one, between the reactants and the products, among the states that it calculated. In r²SCAN+rVV10 it's from the adsorbed complex to the products apart.", "eV": {"r²SCAN+rVV10": 1.24, "CCSD(T) on a cluster": 1.4, "HSE06-D3(BJ)": 1.37, "rev-vdW-DF2": 1.2, "RPBE": 1.63, "ωB97M-V on a cluster": 1.3}, "agreement": "The slab's 3 methods with dispersion span 0.17 eV, or 14% of r²SCAN+rVV10's value.", "zero_point_term_to_add_eV": {"r²SCAN+rVV10": -0.14}}, {"quantity": "adsorption energy", "definition": "The energy of the adsorbed complex less that of the reactants apart. It's negative where the gas binds, before it reacts. Only places near the reacting sites were searched.", "eV": {"r²SCAN+rVV10": -1.42, "CCSD(T) on a cluster": -1.27, "HSE06-D3(BJ)": -1.37, "rev-vdW-DF2": -1.33, "RPBE": -0.86, "ωB97M-V on a cluster": -1.32}, "agreement": "The slab's 3 methods with dispersion agree on the sign, and span 0.09 eV, or 6% of r²SCAN+rVV10's value. RPBE, without dispersion, has the same sign as r²SCAN+rVV10.", "zero_point_term_to_add_eV": {"r²SCAN+rVV10": 0.19}}, {"quantity": "reaction energy", "definition": "The energy of the products apart less that of the reactants apart. It's negative where the step releases energy. The surface after was relaxed from this path's end, and may not be in its lowest form.", "eV": {"r²SCAN+rVV10": -0.18, "CCSD(T) on a cluster": -0.16, "HSE06-D3(BJ)": -0.16, "rev-vdW-DF2": -0.13, "RPBE": -0.45, "ωB97M-V on a cluster": -0.16}, "agreement": "The slab's 3 methods with dispersion agree on the sign, and span 0.05 eV, or 28% of r²SCAN+rVV10's value. RPBE, without dispersion, has the same sign as r²SCAN+rVV10.", "zero_point_term_to_add_eV": {"r²SCAN+rVV10": 0.06}}, {"quantity": "reaction energy to the lowest product found", "definition": "The same equation's energy, to the lowest product of a separate search over sites and conformers, which a learned potential proposed and DFT relaxed. No path to that product was calculated. This case's series take this value. Its route or site: by a relay. In it Si81 is bonded to F116, O85, O57 and O78; F116 is bonded to Si81.", "eV": {"r²SCAN+rVV10": -0.28, "HSE06-D3(BJ)": -0.25, "rev-vdW-DF2": -0.23, "RPBE": -0.52}, "agreement": "The slab's 3 methods with dispersion agree on the sign, and span 0.05 eV, or 18% of r²SCAN+rVV10's value. RPBE, without dispersion, has the same sign as r²SCAN+rVV10."}, {"quantity": "reaction energy before anything leaves", "definition": "The energy of the path's end less that of the reactants apart.", "eV": {"r²SCAN+rVV10": -1.28, "CCSD(T) on a cluster": -1.15, "HSE06-D3(BJ)": -1.17, "rev-vdW-DF2": -1.12, "RPBE": -0.76, "ωB97M-V on a cluster": -1.17}, "agreement": "The slab's 3 methods with dispersion agree on the sign, and span 0.16 eV, or 12% of r²SCAN+rVV10's value. RPBE, without dispersion, has the same sign as r²SCAN+rVV10.", "zero_point_term_to_add_eV": {"r²SCAN+rVV10": 0.23}}, {"quantity": "desorption energy of what leaves", "definition": "The energy of the products apart less that of the path's end. It includes the surface's relaxation afterwards, and no barrier to it was searched for.", "eV": {"r²SCAN+rVV10": 1.1, "CCSD(T) on a cluster": 0.99, "HSE06-D3(BJ)": 1.01, "rev-vdW-DF2": 0.99, "RPBE": 0.31, "ωB97M-V on a cluster": 1.01}, "agreement": "The slab's 3 methods with dispersion agree on the sign, and span 0.11 eV, or 10% of r²SCAN+rVV10's value. RPBE, without dispersion, has the same sign as r²SCAN+rVV10.", "zero_point_term_to_add_eV": {"r²SCAN+rVV10": -0.17}}], "rate_constants": {"about": "log₁₀ of rates in s⁻¹ over one saddle at one site, by harmonic transition-state theory. Each takes its method's energies, and r²SCAN+rVV10's quantum vibrations of the atoms that the zero-point terms cover, with those under 50 cm⁻¹ raised to that. The spread is that of the methods with dispersion. It isn't the whole error, since tunnelling, other paths, anharmonic motion and the other atoms' entropy are left out. None is given where a barrier is too low for the theory, or from a molecule that the method binds by under 3kT. They haven't been checked against measurements, and aren't rates of growth or etching.", "tables": [{"of": "From the adsorbed complex over saddle 1. The molecule can desorb instead, so this doesn't rank gases by how readily they react.", "rates": [{"celsius": 25, "log10_per_second": {"r²SCAN+rVV10": -8.1, "CCSD(T) on a cluster": -12.4, "HSE06-D3(BJ)": -11.8, "rev-vdW-DF2": -8.6, "RPBE": -16.3, "ωB97M-V on a cluster": -10.6}, "spread_in_decades": 4.3}, {"celsius": 250, "log10_per_second": {"r²SCAN+rVV10": -0.1, "CCSD(T) on a cluster": -2.5, "HSE06-D3(BJ)": -2.2, "rev-vdW-DF2": -0.3, "RPBE": -4.7, "ωB97M-V on a cluster": -1.5}, "spread_in_decades": 2.4}, {"celsius": 600, "log10_per_second": {"r²SCAN+rVV10": 4.2, "CCSD(T) on a cluster": 2.7, "HSE06-D3(BJ)": 2.9, "rev-vdW-DF2": 4.0, "RPBE": 1.4, "ωB97M-V on a cluster": 3.3}, "spread_in_decades": 1.5}]}, {"of": "Backwards from the path's end over saddle 1. The molecule can desorb instead, so this doesn't rank gases by how readily they react.", "rates": [{"celsius": 25, "log10_per_second": {"r²SCAN+rVV10": -5.1, "CCSD(T) on a cluster": -9.7, "HSE06-D3(BJ)": -7.7, "rev-vdW-DF2": -4.3, "RPBE": -13.9, "ωB97M-V on a cluster": -7.4}, "spread_in_decades": 5.4}, {"celsius": 250, "log10_per_second": {"r²SCAN+rVV10": 1.6, "CCSD(T) on a cluster": -1.0, "HSE06-D3(BJ)": 0.1, "rev-vdW-DF2": 2.1, "RPBE": null, "ωB97M-V on a cluster": 0.3}, "spread_in_decades": 3.1}, {"celsius": 600, "log10_per_second": {"r²SCAN+rVV10": 5.1, "CCSD(T) on a cluster": 3.5, "HSE06-D3(BJ)": 4.2, "rev-vdW-DF2": 5.4, "RPBE": null, "ωB97M-V on a cluster": 4.3}, "spread_in_decades": 1.9}]}]}, "states": {"about": "All of these are r²SCAN+rVV10's, unless a key names another method. An atom's number is its place in the cell, and a bonded neighbour is any atom within about 1.3 times the sum of the covalent radii, which at a saddle can be a mere contact. Energies count from the surface before the step, with any arriving gas far away. An imaginary wavenumber is from DFT's curvature along a direction that the optimiser's model gave, so its size is roughly a lower limit. Stiff vibrations are the harmonic ones above 1300 cm⁻¹, of the atoms around the reacting bonds alone. A slab's gap and edges are those of the whole thin slab at its k-points, surface states and underside included, so they aren't the material's own. Where a molecule has no bound empty level, its LUMO is a state of its box. The dipole is the whole cell's, and is positive where its positive end is on top. Bader's charges are from VASP's smooth valence density, in basins that critic2 found, and in tests lay up to 0.23 e from those of our DFT code (about 6% of Si's, and 10% of H's). ", "in_order": [{"state": "the surface before the step", "is": "a minimum", "lengths_Å": {"Si81–O111": 1.62}, "stiff_vibrations_per_cm": [1476, 1487, 1495, 3021, 3098, 3120], "bonded_neighbours_Å": {"Si81": "O78 1.62, O85 1.62, O111 1.62, O57 1.62", "O111": "C112 1.43, Si81 1.62"}, "bader_charges_e": {"Si81": 3.24, "O111": -1.4}, "gap_eV": {"r²SCAN+rVV10": 6.26, "HSE06-D3(BJ)": 7.31}, "band_edges_from_the_vacuum_eV": {"r²SCAN+rVV10": {"highest_filled": -7.68, "lowest_empty": -1.42}, "HSE06-D3(BJ)": {"highest_filled": -8.57, "lowest_empty": -1.26}}, "dipole_e_Å": 0.04, "angles_deg": {"Si81–O111–C112": 125}}, {"state": "the first arriving gas", "is": "a molecule of HF", "lengths_Å": {"F116–H117": 0.92}, "stiff_vibrations_per_cm": [4055], "bonded_neighbours_Å": {"F116": "H117 0.92", "H117": "F116 0.92"}, "bader_charges_e": {"F116": -0.77, "H117": 0.77}, "homo_lumo_gap_eV": {"r²SCAN+rVV10": 9.72, "HSE06-D3(BJ)": 10.73}}, {"state": "the second arriving gas", "is": "a molecule of H₂O", "lengths_Å": {"O118–H119": 0.96}, "stiff_vibrations_per_cm": [1629, 3778, 3882], "bonded_neighbours_Å": {"O118": "H119 0.96, H120 0.96", "H119": "O118 0.96"}, "bader_charges_e": {"O118": -1.25, "H119": 0.62}, "homo_lumo_gap_eV": {"r²SCAN+rVV10": 7.19, "HSE06-D3(BJ)": 7.95}}, {"state": "the adsorbed complex", "is": "a minimum off the path, the lowest that was found with the gas whole, which may lie at another site", "energy_eV": -1.42, "lengths_Å": {"O118–H117": 1.44, "F116–H117": 1.0, "O118–H119": 0.97, "F116–H103": 1.69, "H120–O105": 1.86}, "bonded_neighbours_Å": {"H103": "O99 0.98", "O105": "H108 0.96, Si82 1.63", "F116": "H117 1.00", "H117": "F116 1.00", "O118": "H119 0.97, H120 0.98", "H119": "O118 0.97", "H120": "O118 0.98"}, "bader_charges_e": {"H103": 0.71, "O105": -1.5, "F116": -0.83, "H117": 0.77, "O118": -1.34, "H119": 0.68, "H120": 0.69, "sum over the atoms from the gas": -0.03}, "gap_eV": {"r²SCAN+rVV10": 6.56, "HSE06-D3(BJ)": 7.64}, "dipole_e_Å": -0.12}, {"state": "the path's start", "is": "a minimum", "energy_eV": -1.33, "lengths_Å": {"Si81–F116": 4.71, "O118–H117": 1.39, "O111–H119": 1.7, "F116–H117": 1.02, "O118–H119": 0.99, "Si81–O111": 1.63}}, {"state": "saddle 1", "is": "a saddle", "energy_eV": -0.27, "lengths_Å": {"Si81–F116": 1.87, "O118–H117": 1.05, "O111–H119": 1.51, "F116–H117": 1.42, "O118–H119": 1.05, "Si81–O111": 1.71}, "angles_deg": {"H117–F116–Si81": 103, "O111–Si81–F116": 84, "F116–H117–O118": 154, "H119–O118–H117": 92, "O118–H119–O111": 149, "Si81–O111–H119": 105}, "bonded_neighbours_Å": {"Si81": "O85 1.63, O78 1.65, O57 1.71, O111 1.71, F116 1.87", "O111": "C112 1.44, Si81 1.71", "F116": "Si81 1.87", "H117": "O118 1.05", "O118": "H120 1.01, H119 1.05, H117 1.05", "H119": "O118 1.05"}, "bader_charges_e": {"Si81": 3.26, "O111": -1.35, "F116": -0.83, "H117": 0.71, "O118": -1.32, "H119": 0.67}, "gap_eV": {"r²SCAN+rVV10": 5.73, "HSE06-D3(BJ)": 6.74}, "dipole_e_Å": 0.28}, {"state": "intermediate 1", "is": "a minimum", "energy_eV": -0.76, "lengths_Å": {"Si81–F116": 1.63, "O118–H117": 0.97, "O111–H119": 1.01, "F116–H117": 2.49, "O118–H119": 1.61, "Si81–O111": 2.03}}, {"state": "saddle 2", "is": "a saddle", "energy_eV": -0.74, "lengths_Å": {"Si81–F116": 1.61, "O118–H117": 0.97, "O111–H119": 0.99, "F116–H117": 2.46, "O118–H119": 1.72, "Si81–O111": 2.28}, "angles_deg": {"H117–F116–Si81": 118, "O111–Si81–F116": 73, "F116–H117–O118": 98, "H119–O118–H117": 110, "O118–H119–O111": 165, "Si81–O111–H119": 99}, "bonded_neighbours_Å": {"Si81": "F116 1.61, O85 1.62, O57 1.64, O78 1.65, O111 2.28", "O111": "H119 0.99, C112 1.43, Si81 2.28", "F116": "Si81 1.61", "H117": "O118 0.97", "O118": "H117 0.97, H120 0.97", "H119": "O111 0.99"}, "bader_charges_e": {"Si81": 3.25, "O111": -1.26, "F116": -0.85, "H117": 0.66, "O118": -1.3, "H119": 0.68}, "gap_eV": {"r²SCAN+rVV10": 5.71, "HSE06-D3(BJ)": 6.73}, "dipole_e_Å": 0.16}, {"state": "the path's end", "is": "a minimum", "energy_eV": -1.28, "lengths_Å": {"Si81–F116": 1.58, "O118–H117": 0.97, "O111–H119": 0.98, "F116–H117": 2.89, "O118–H119": 1.85, "Si81–O111": 4.28}, "bonded_neighbours_Å": {"Si81": "F116 1.58, O85 1.61, O57 1.61, O78 1.61", "O111": "H119 0.98, C112 1.42", "F116": "Si81 1.58", "H117": "O118 0.97", "O118": "H117 0.97, H120 0.97", "H119": "O111 0.98"}, "bader_charges_e": {"Si81": 3.26, "O111": -1.23, "F116": -0.84, "H117": 0.65, "O118": -1.28, "H119": 0.68}, "gap_eV": {"r²SCAN+rVV10": 5.04, "HSE06-D3(BJ)": 6.09}, "dipole_e_Å": -0.23}, {"state": "the surface after the step", "is": "a minimum", "lengths_Å": {"Si81–F116": 1.57}, "bonded_neighbours_Å": {"Si81": "F116 1.57, O85 1.61, O57 1.61, O78 1.61", "F116": "Si81 1.57"}, "bader_charges_e": {"Si81": 3.26, "F116": -0.84}, "gap_eV": {"r²SCAN+rVV10": 6.61, "HSE06-D3(BJ)": 7.66}, "band_edges_from_the_vacuum_eV": {"r²SCAN+rVV10": {"highest_filled": -8.19, "lowest_empty": -1.58}, "HSE06-D3(BJ)": {"highest_filled": -9.13, "lowest_empty": -1.47}}, "dipole_e_Å": -0.08}, {"state": "the first leaving gas", "is": "a molecule of CH₄O", "lengths_Å": {"O111–H119": 0.96}, "stiff_vibrations_per_cm": [1365, 1462, 1486, 1497, 2977, 3032, 3106, 3793], "bonded_neighbours_Å": {"O111": "H119 0.96, C112 1.42", "H119": "O111 0.96"}, "bader_charges_e": {"O111": -1.16, "H119": 0.6}, "homo_lumo_gap_eV": {"r²SCAN+rVV10": 6.38, "HSE06-D3(BJ)": 7.04}}, {"state": "the second leaving gas", "is": "a molecule of H₂O", "lengths_Å": {"O118–H117": 0.96}, "stiff_vibrations_per_cm": [1631, 3775, 3879], "bonded_neighbours_Å": {"H117": "O118 0.96", "O118": "H117 0.96, H120 0.96"}, "bader_charges_e": {"H117": 0.61, "O118": -1.23}, "homo_lumo_gap_eV": {"r²SCAN+rVV10": 7.2, "HSE06-D3(BJ)": 7.96}}]}, "structures": {"about": "Positions in Å of the reacting groups and the atoms that hold them, with the vacuum along +z. The minima and saddles are r²SCAN+rVV10's. The slab is periodic in its plane, so two bonded atoms may be printed a cell apart.", "the path's start": "O57 5.28 11.15 11.67; O78 3.70 13.05 12.45; Si81 5.09 12.31 12.78; O85 6.34 13.33 12.81; O111 4.96 11.70 14.29; C112 6.08 11.35 15.11; H113 7.02 11.46 14.57; H114 6.09 12.01 15.99; H115 5.96 10.31 15.43; F116 2.38 14.12 16.17; H117 2.58 13.12 16.12; O118 2.85 11.77 15.95; H119 3.62 11.73 15.34; H120 2.14 11.37 15.43", "saddle 1": "O57 5.37 11.37 11.61; O78 3.61 12.85 12.47; Si81 5.09 12.35 12.99; O85 6.36 13.36 12.88; O111 5.30 11.01 14.05; C112 6.32 11.08 15.06; H113 7.27 11.37 14.61; H114 6.06 11.81 15.83; H115 6.41 10.09 15.50; F116 4.59 13.26 14.54; H117 3.65 12.38 15.13; O118 3.25 11.43 15.35; H119 4.02 10.94 14.84; H120 2.42 11.32 14.79", "saddle 2": "O57 5.29 11.08 11.90; O78 4.05 13.27 12.17; Si81 5.17 12.34 12.94; O85 6.51 13.25 12.94; O111 6.21 10.87 14.33; C112 7.23 11.38 15.19; H113 8.08 11.65 14.57; H114 6.88 12.28 15.73; H115 7.54 10.62 15.91; F116 4.37 12.39 14.33; H117 3.20 10.35 15.08; O118 3.96 9.89 15.45; H119 5.42 10.60 14.88; H120 4.01 9.05 14.95", "the path's end": "O57 5.32 11.11 11.72; O78 3.77 13.11 12.40; Si81 5.12 12.31 12.77; O85 6.38 13.31 12.84; O111 5.91 9.35 15.75; C112 6.93 10.30 15.99; H113 7.16 10.89 15.10; H114 6.64 10.98 16.80; H115 7.83 9.75 16.29; F116 4.91 11.74 14.23; H117 2.64 10.21 15.15; O118 3.19 9.58 15.63; H119 5.02 9.76 15.84; H120 3.38 8.88 14.98"}, "run_times": ["relaxations with the learned potential PET-MAD and D3(BJ) (115 atoms): 118 s on 8 vCPUs (Intel Xeon).", "search for the step's paths with the learned potential PET-MAD and D3(BJ) (120 atoms): 4,494 s on 16 vCPUs (AMD EPYC).", "starts for a second search with the learned potential PET-MAD and D3(BJ) (120 atoms): 491 s on 8 vCPUs (AMD EPYC).", "searches for saddles and their ends with a learned potential, and not DFT (120 atoms): 139 s on one shared H100.", "single points on a second search's paths with the learned potential PET-MAD and D3(BJ) (120 atoms): 306 s on 4 vCPUs (AMD EPYC).", "search for the lowest product with the learned potential PET-MAD and D3(BJ), 2 runs (117 to 120 atoms): 279 to 446 s each on 16 vCPUs (AMD EPYC, Intel Xeon).", "first guesses at the step's saddles with the learned potential PET-MAD and D3(BJ) (117 atoms): 409 s on 16 vCPUs (AMD EPYC).", "relaxations with a learned potential, and not DFT (111 atoms): 23 s on one shared H100.", "checks of the proposed structures with the learned potential PET-MAD and D3(BJ) (117 atoms): 43 s on 8 vCPUs (Intel Xeon).", "search for adsorbed complexes with the learned potential PET-MAD and D3(BJ), 2 runs (120 atoms): 781 to 1,032 s each on 16 vCPUs (AMD EPYC, Intel Xeon).", "single points of a molecule or a capped cluster in HSE06-D3(BJ), ωB97M-V, r²SCAN+rVV10, in a triple-zeta basis, in PySCF, 10 runs (2 to 17 atoms): 8 to 109 s each on 8 vCPUs (AMD EPYC, Intel Xeon).", "CCSD(T) of a molecule or a capped cluster in a triple-zeta basis, with MP2 in a quadruple-zeta one, in PySCF, 6 runs (2 to 12 atoms): 6 to 103 s each on 8 vCPUs (AMD EPYC, Intel Xeon).", "CCSD(T) of a molecule or a capped cluster in a triple-zeta basis, with MP2 in a quadruple-zeta one, in PySCF, 4 runs (17 atoms): 327 to 384 s each on 16 vCPUs (AMD EPYC)."]}